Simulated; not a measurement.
{"formula": "NiZrTeO6", "space_group": "P-31c", "property": "magnetic ordering temperature, exchange couplings and magnons", "method": {"name": "r²SCAN+U (U = 2.4 eV on Ni) fit to collinear orders' energies, with a classical Monte Carlo", "program": "The DFT code and UppASD 6.0.2", "known_error": "On oxides and fluorides with a U it was mostly too low, and came within a quarter of the measured ordering temperature for 7 of 9 in our first test but only 1 of 11 in a second, where it gave 0.1 to 2 times the measured one, and it was far too high for a ferromagnetic iodide."}, "notes": ["These values belong to the calculated collinear order, which may well not be the real one, and another order would have others.", "The couplings are from the energies of collinear orders, with the relaxed crystal held. 11 runs were made, in cells of up to 36 atoms. The k-meshes have 24 to 48 points.", "The model leaves out anisotropy, which can hold a collinear order against a small gain.", "The Curie–Weiss temperature is much rougher than an ordering temperature, and can have the wrong sign where couplings compete.", "A coupling's neighbours are the number of such pairs that an atom of its first site has, on average.", "With the same couplings, quantum spins S would have mean-field and Curie–Weiss temperatures (S + 1)/S times as large as these classical ones.", "With a U the couplings and magnons may still be too strong. Classical spins order too low, which can hide that in the temperature.", "The values leave out spin–orbit coupling.", "The remaining notes are on the crystal's structure and ground state.", "In our tests on oxides of divalent Mn or Ni, the gap in r²SCAN with a U was mostly too narrow, by up to 1.8 eV.", "r²SCAN+U can choose the wrong magnetic order, or give one to a crystal that really has none."], "caution": "Some of these results are doubtful; see the notes after them.", "structure": {"cell": {"a": 5.272, "c": 8.773}, "sites": [["Ni", "2b", 0, 0, 0], ["Zr", "2c", "1/3", "2/3", 0.25], ["Te", "2d", "2/3", "1/3", 0.25], ["O", "12i", 0.0247, 0.36, 0.6303]], "relaxed_in": "r²SCAN+U (U = 2.4 eV on Ni)", "starting_structure": "a calculated one from the Alexandria database"}, "values": {"neel_temperature_K": null, "mean_field_temperature_K": null, "curie_weiss_temperature_K": -15, "model_keeps_the_order": false, "magnon_bandwidth_meV": null, "mean_spins_with_what_they_induce_μB": {"Ni": 2.0}, "chief_couplings": [{"pair": "Ni–Ni", "distance_Å": 4.39, "neighbours": 2, "spins": "opposed", "J_meV": 0.03}, {"pair": "Ni–Ni", "distance_Å": 5.27, "neighbours": 6, "spins": "parallel", "J_meV": -0.03}, {"pair": "Ni–Ni", "distance_Å": 6.86, "neighbours": 6, "spins": "opposed", "J_meV": -0.64}]}, "ground_state": {"method": "r²SCAN+U", "program": "dft", "energy_above_hull_meV_per_atom": 141, "magnetic_order": "antiferromagnetic"}, "notes_on_the_results": {"notes": ["They are fitted to E = −Σ J e·e over pairs of unit vectors, so a positive J favours parallel spins. There are 4 couplings, out to 8.8 Å, which take in those of longer bonds. Of the couplings, 1 is too small to tell from none, and taken as none. The fit has no separate term for one bond within that reach, at 6.86 Å, so its coupling is either missing or taken in by others. The fit misses the energies by 0.01 meV per spin, where those energies span 3.8 meV per spin.", "All of one atom's couplings add up to: Ni +3.57 meV. In such a sum each counts as positive where it favours this order. In the model, parallel spins lie 3.8 meV per spin above this order, with the structure held.", "Cooled in UppASD, the model ends in a spiral or canted state, 0.19 meV per spin below this order. That gain is 9.8% of the cooled state's energy. In that state the Ni–Ni pairs at 4.39 Å that are opposed in this order have a mean cosine of +0.50, and the Ni–Ni pairs at 5.27 Å that are parallel in this order have a mean cosine of −0.50.", "In a classical Monte Carlo (UppASD) the cooled state orders at 12 K, against 15 K in mean field. Since that state isn't the collinear order that was calculated, neither of its temperatures is given as a value."]}, "run_times": {"this_property": ["r²SCAN+U single point, 2 runs (18 atoms, 48 k-points, spin-polarised): 14 to 17 s each on 4 vCPUs (AMD EPYC).", "r²SCAN+U single point, 9 runs (36 atoms, spin-polarised): from 11 s to 22 s (both of those: 24 k-points) on 16 vCPUs (AMD EPYC), summing to 2.3 min.", "UppASD, classical Heisenberg Monte Carlo temperature scan with the model's ground state (2 spins and 14 couplings per cell, supercells of some thousands of spins): 16 s on 16 vCPUs (Intel Xeon).", "Together these used 43 vCPU-minutes."]}}